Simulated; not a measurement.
{"formula": "Nd2V2O4(SeO3)4·H2O", "space_group": "C2/c", "property": "refractive index and optical absorption", "method": {"name": "r²SCAN by independent particles, moved to HSE06's gap, without excitons, local fields, phonons or spin–orbit coupling", "program": "our DFT code", "known_error": "We have no test with 4f electrons held in the core, and in our tests on 54 other crystals with direct gaps over 1.2 eV, it missed the refractive index measured below the gap by 3% on average."}, "notes": ["The 4f electrons of Nd are held in the core, so every transition from or to them is missing, and the real crystal can absorb light below these onsets.", "The onsets share the error of HSE06's gap. In our tests on 25 oxides of early transition metals to which it gave 2 to 4 eV, HSE06 missed the measured gap, mostly an edge of absorption, by 0.4 eV on average, and was usually too wide.", "The remaining notes are on the crystal's structure and ground state.", "Nd is calculated as trivalent, with its 4f electrons held in the core, so their moment and levels are left out. Its PAW file is pslibrary's, regenerated with an added f projector that was set by agreement with VASP.", "The gap in r²SCAN is usually too narrow, but the 4f levels that are left out, above all Pr's and Tb's, can really lie inside a wide gap, and make the real one narrower still."], "caution": "Some of these results are doubtful; see the notes after them.", "values": {"refractive_index_at_long_wavelengths": 1.95, "electronic_permittivity": 3.81, "refractive_index_at_589_nm": 2.0, "refractive_index_at_589_nm_by_polarisation": {"along b": 1.99, "at 25° from c": 1.99, "at 24° from a": 2.03}, "birefringence_at_long_wavelengths": 0.034, "birefringence_at_589_nm": 0.046, "abbe_number": 25, "onset_of_direct_absorption_at_1_per_μm_eV": 3.82, "onset_above_band_gap_eV": 0.42, "onset_of_direct_absorption_at_10_per_μm_eV": 3.92, "direct_absorption_at_589_nm_per_μm": 0, "efficiency_of_an_ideal_solar_cell_0.5_μm_thick_by_direct_absorption_percent": 0.6}, "structure": {"cell": {"a": 24.962, "b": 6.961, "c": 8.295, "beta": 91.79}, "sites": [["Nd", "8f", 0.2191, 0.0733, 0.2973], ["V", "8f", 0.0502, 0.2792, 0.1948], ["H", "8f", 0.018, 0.1573, 0.8288], ["Se", "8f", 0.1031, 0.0867, 0.5216], ["Se", "8f", 0.1751, 0.4322, 0.9453], ["O", "4e", 0, 0.9248, 0.25], ["O", "8f", 0.0168, 0.2876, 0.3884], ["O", "8f", 0.0753, 0.4862, 0.1734], ["O", "8f", 0.0767, 0.1429, 0.0113], ["O", "8f", 0.1082, 0.1318, 0.3169], ["O", "8f", 0.1685, 0.0349, 0.548], ["O", "8f", 0.1975, 0.3494, 0.1264], ["O", "8f", 0.1974, 0.2711, 0.8083], ["O", "8f", 0.2267, 0.4023, 0.4285]], "relaxed_in": "r²SCAN", "starting_structure": "a measured one from the Crystallography Open Database"}, "ground_state": {"method": "r²SCAN", "program": "our DFT code", "energy_above_hull_meV_per_atom": 0, "magnetic_order_without_4f_moments": "none"}, "notes_on_the_results": {"notes": ["Every transition is moved up by 1.15 eV, which makes the least direct gap 3.40 eV, as in HSE06. That is also its band gap.", "The transition across r²SCAN's least direct gap, at Γ, is weak: its Kane energy 2|p|²/m is 0.02 eV, as a mean over polarisations. The first transition at that point whose mean Kane energy is 1 eV or more lies 2.39 eV higher.", "Direct absorption that is under 1 per μm, but can still matter in a thick piece, begins at the least direct gap of 3.40 eV.", "Some polarisation reaches 1 per μm at 3.41 eV, but from 3.53 to 3.76 eV none does, and only at 3.85 eV do they all. The first polarisation lies at 19° from a and the last at 46° from c, 66° apart. In between, the strongest absorption falls back to 0.30 per μm, at 3.68 eV.", "Up to 10 eV, the mean ε₂, smoothed by 0.1 eV, has peaks of 1.0 at 4.0 eV, 0.84 at 4.5 eV, 4.7 at 7.5 eV and 4.5 at 9.6 eV.", "A weaker band lies below the main absorption, and the onset at 1 per μm may be either's."]}, "run_times": {"this_property": ["Our DFT code, HSE06 single point with band energies (54 atoms, 15 k-points, bands at 5 k-points): 8.2 min on 32 vCPUs (AMD EPYC).", "Our DFT code, r²SCAN single point with independent-particle optics (54 atoms, 30 k-points, 412 bands, k·p interpolation between the k-points): 1.8 min on 16 vCPUs (AMD EPYC).", "Our DFT code, r²SCAN single point with independent-particle optics (54 atoms, 30 k-points, 1 k-point for the optics, 115 empty bands): 55 s on 16 vCPUs (AMD EPYC).", "Together these used 5.1 vCPU-hours."]}}